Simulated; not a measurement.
{"formula": "Sr3SeS2", "space_group": "P-3m1", "property": "electric field gradients and quadrupole couplings", "method": {"name": "r²SCAN+rVV10", "program": "dft", "known_error": "In our tests on 74 crystals, 83 quadrupole couplings of various elements lay typically 10% from the measured ones, and within 25% four times in five, though small ones can be far off."}, "notes": ["The gradients are for atoms at rest. Vzz is the tensor's principal value of largest size. A coupling is the size of eQVzz/h, for the isotope's tabulated quadrupole moment Q (Stone, IAEA, INDC(NDS)-0833, 2021). A site's number counts its element's sites in the structure's order.", "The remaining notes are on the crystal's structure and ground state.", "The gap in r²SCAN+rVV10 is typically 20 to 30% too narrow, by our tests."], "structure": {"cell": {"a": 4.306, "c": 10.556}, "sites": [["Sr", "1a", 0, 0, 0], ["Sr", "2d", "1/3", "2/3", 0.3259], ["Se", "1b", 0, 0, 0.5], ["S", "2d", "1/3", "2/3", 0.837]], "relaxed_in": "r²SCAN+rVV10", "starting_structure": "a calculated one from the Open Quantum Materials Database"}, "values": {"sites": {"Sr1": {"Vzz_1e21_V_per_m2": 0.52, "asymmetry": 0.0, "isotope": "87Sr", "quadrupole_coupling_size_MHz": 3.83, "highest_NQR_line_MHz": 0.638}, "Sr2": {"Vzz_1e21_V_per_m2": -0.2, "asymmetry": 0.0, "isotope": "87Sr", "quadrupole_coupling_size_MHz": 1.47, "highest_NQR_line_MHz": 0.245}, "Se": {"Vzz_1e21_V_per_m2": 1.64, "asymmetry": 0.0}, "S": {"Vzz_1e21_V_per_m2": -0.33, "asymmetry": 0.0, "Vzz_axis": "along c", "isotope": "33S", "quadrupole_coupling_size_MHz": 0.556, "highest_NQR_line_MHz": 0.278}}}, "ground_state": {"method": "r²SCAN+rVV10", "program": "dft", "energy_above_hull_meV_per_atom": 5, "magnetic_order": "none"}, "notes_on_the_results": {"notes": ["By Löwdin's projections, S's p orbital along the axis of Vzz holds 1.62 electrons, and the two across it 1.61 each on average. These counts move charge from anions to cations, so they compare only between sites with like neighbours, and to about 0.03 electron. In our tests an imbalance of under 0.2 electron followed the gradient poorly."]}, "run_times": {"this_property": ["r²SCAN+rVV10 single point with electric field gradients (6 atoms, 243 k-points): 9 s on 4 vCPUs (AMD EPYC).", "r²SCAN+rVV10 single point (6 atoms, 243 k-points): 10 s on 4 vCPUs (AMD EPYC).", "Together these used 76 vCPU-seconds."]}}